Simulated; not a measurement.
{"formula": "V", "space_group": "Im-3m", "property": "the elastic constants, and the bulk, shear and Young's moduli, in a hybrid", "method": {"name": "small strains in a hybrid, starting from the crystal as relaxed in HSEsol", "program": "dft", "run_in": "HSEsol", "in_general": "The crystal is strained slightly along each independent direction, in the hybrid that relaxed it and its own magnetic order. Each cell's atoms are relaxed on a coarse k-mesh, and r²SCAN's change of stress on a fine one corrects for that, except in a magnetic or correlated insulator, or where a strain nearly closes r²SCAN's gap. The moduli are Hill's means at 0 K. The DFT code relaxes the crystal and each strained cell's atoms, and gives the stresses. Our own scripts combine them and fit the constants."}, "caution": "Some of these results are doubtful; see the notes after them.", "structure": {"cell": {"a": 2.954}, "sites": [["V", "2a", 0, 0, 0]], "relaxed_in": "HSEsol", "starting_structure": "a measured one from the Crystallography Open Database"}, "values": {"bulk_modulus_in_GPa": null, "shear_modulus_in_GPa": null, "Young's_modulus_in_GPa": null}, "notes_on_the_results": {"notes": ["There are no reliable elastic constants in HSEsol. A strained cell lies 1.4 meV per atom higher than it would if its stress were linear in the strain, so the stresses give no reliable elastic constants. That can happen where a strain lets an open shell's orbitals or spins settle into another state, or where the crystal is near an instability.", "A linear fit to the stresses all the same gives, in GPa, C₁₁ = 290, C₁₂ = 152, C₄₄ = 13.4 (atoms relaxed under strains of about 2%). Hill's mean of those gives a bulk modulus of 198 GPa and a shear modulus of 27.7 GPa. These numbers may be far off, and don't count as results."]}, "run_times": {"this_calculation": ["r²SCAN relaxation in a fixed cell for the elastic constants, 2 runs (1 atom, 32×32×32 k-mesh, spin-polarised, 1 step): 16 to 22 s each on 4 vCPUs.", "r²SCAN relaxation in a fixed cell for the elastic constants, 4 runs (1 atom, 32×32×32 k-mesh, spin-polarised, 1 step): 19 to 47 s each on 16 vCPUs, summing to 1.9 min.", "HSEsol relaxation in a fixed cell for the elastic constants, 3 runs (1 atom, 15×15×15 k-mesh, spin-polarised, 1 step): 66 s to 4.5 min each on 16 vCPUs, summing to 8.4 min.", "r²SCAN single point for the elastic constants, 16 runs (1 atom, spin-polarised): from 3 s (15×15×15 k-mesh) to 99 s (32×32×32 k-mesh) on 4 vCPUs, summing to 7.2 min.", "HSEsol single point for the elastic constants, 2 runs (1 atom, 17×17×17 k-mesh, spin-polarised): 5.8 to 12 min each on 16 vCPUs.", "Together these used 8.0 vCPU-hours."]}}